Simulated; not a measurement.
{"formula": "C3H6AgClN4", "space_group": "Pnma", "property": "electric field gradients and quadrupole couplings", "method": {"name": "r²SCAN+rVV10", "program": "dft", "known_error": "In our tests on 74 crystals, 83 quadrupole couplings of various elements lay typically 10% from the measured ones, and within 25% four times in five, though small ones can be far off."}, "notes": ["The gradients are for atoms at rest. Vzz is the tensor's principal value of largest size. A coupling is the size of eQVzz/h, for the isotope's tabulated quadrupole moment Q (Stone, IAEA, INDC(NDS)-0833, 2021). A site's number counts its element's sites in the structure's order.", "Our tests had no ²H, and no ¹⁴N in a molecule. Where water or a CH₃, NH₃ or NH₄ group turns, a measured coupling is an average, and can be far smaller.", "The remaining notes are on the crystal's structure and ground state.", "r²SCAN+rVV10 puts Cu's and Ag's filled d levels too high, so such a compound's gap is typically 0.6 to 1.1 eV too narrow, and can close."], "caution": "Some of these results are doubtful; see the notes after them.", "values": {"sites": {"Ag": {"Vzz_1e21_V_per_m2": -25.0, "asymmetry": 0.45}, "C1": {"Vzz_1e21_V_per_m2": -4.74, "asymmetry": 0.38}, "C2": {"Vzz_1e21_V_per_m2": 4.33, "asymmetry": 0.09}, "C3": {"Vzz_1e21_V_per_m2": 4.52, "asymmetry": 0.02}, "N1": {"Vzz_1e21_V_per_m2": 4.43, "asymmetry": 0.88, "isotope": "14N", "quadrupole_coupling_size_MHz": 2.19, "highest_NQR_line_MHz": 2.12}, "N2": {"Vzz_1e21_V_per_m2": -9.72, "asymmetry": 0.62, "isotope": "14N", "quadrupole_coupling_size_MHz": 4.8, "highest_NQR_line_MHz": 4.34}, "N3": {"Vzz_1e21_V_per_m2": 5.09, "asymmetry": 0.79, "isotope": "14N", "quadrupole_coupling_size_MHz": 2.51, "highest_NQR_line_MHz": 2.38}, "N4": {"Vzz_1e21_V_per_m2": -7.72, "asymmetry": 0.76, "isotope": "14N", "quadrupole_coupling_size_MHz": 3.81, "highest_NQR_line_MHz": 3.58}, "H1": {"Vzz_1e21_V_per_m2": 2.67, "asymmetry": 0.07, "isotope": "2H", "quadrupole_coupling_size_MHz": 0.184, "highest_NQR_line_MHz": 0.142}, "H2": {"Vzz_1e21_V_per_m2": 2.84, "asymmetry": 0.09, "isotope": "2H", "quadrupole_coupling_size_MHz": 0.196, "highest_NQR_line_MHz": 0.152}, "H3": {"Vzz_1e21_V_per_m2": 2.7, "asymmetry": 0.08, "isotope": "2H", "quadrupole_coupling_size_MHz": 0.186, "highest_NQR_line_MHz": 0.143}, "H4": {"Vzz_1e21_V_per_m2": 2.59, "asymmetry": 0.09, "isotope": "2H", "quadrupole_coupling_size_MHz": 0.179, "highest_NQR_line_MHz": 0.139}, "Cl": {"Vzz_1e21_V_per_m2": 8.62, "asymmetry": 0.03, "Vzz_axis": "towards a neighbouring Ag", "isotope": "35Cl", "quadrupole_coupling_size_MHz": 17.0, "highest_NQR_line_MHz": 8.51}}}, "structure": {"cell": {"a": 6.886, "b": 6.206, "c": 15.028}, "sites": [["Ag", "4c", 0.0083, 0.25, 0.1577], ["C", "4c", 0.0241, 0.25, 0.0195], ["C", "4c", 0.1691, 0.25, 0.5289], ["C", "4c", 0.2639, 0.25, 0.8119], ["N", "4c", 0.1317, 0.25, 0.8869], ["N", "4c", 0.1887, 0.25, 0.9716], ["N", "4c", 0.378, 0.25, 0.5422], ["N", "4c", 0.4453, 0.25, 0.6246], ["H", "4c", 0.1415, 0.25, 0.4576], ["H", "4c", 0.1772, 0.25, 0.7517], ["H", "8d", 0.1087, 0.1054, 0.5593], ["H", "8d", 0.1471, 0.6045, 0.3149], ["Cl", "4c", 0.4265, 0.25, 0.1886]], "relaxed_in": "r²SCAN+rVV10", "starting_structure": "a measured one from the Crystallography Open Database"}, "ground_state": {"method": "r²SCAN+rVV10", "program": "dft", "energy_above_hull_meV_per_atom": 354, "magnetic_order": "none"}, "notes_on_the_results": {"notes": ["Among the atoms of Cl, Vzz lies along 2 different directions.", "By Löwdin's projections, Cl's p orbital along the axis of Vzz holds 1.79 electrons, and the two across it 1.93 each on average. These counts move charge from anions to cations, so they compare only between sites with like neighbours, and to about 0.03 electron. In our tests an imbalance of under 0.2 electron followed the gradient poorly.", "Where the asymmetry is near 1, Vzz's sign and axis say little."]}, "run_times": {"this_property": ["r²SCAN+rVV10 single point with electric field gradients (60 atoms, 60 k-points): 24 s on 16 vCPUs (AMD EPYC).", "r²SCAN+rVV10 single point (60 atoms, 60 k-points): 31 s on 16 vCPUs (AMD EPYC).", "Together these used 15 vCPU-minutes."]}}